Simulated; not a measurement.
{"formula": "ZnBeSe2", "space_group": "Pna2_1", "property": "piezoelectric response", "method": {"name": "r²SCAN, from the Berry phases and stresses of strained cells, the Born charges and the vibrations at Γ, at 0 K", "program": "dft", "known_error": "In our tests of r²SCAN on three crystals like wurtzite, d₃₃ was 2 to 20% from the measured one, and a soft crystal's coefficients, or those whose electrons' and atoms' parts largely cancel, can be much further off."}, "notes": ["The coefficients are the independent ones of one domain, in Voigt's notation, with x along a and y in the plane of a and b. e is for a held strain, and d for a free crystal.", "The remaining notes are on the crystal's structure and ground state.", "The gap in r²SCAN is typically 20 to 30% too narrow, by our tests."], "caution": "Some of these results are doubtful; see the notes after them.", "structure": {"cell": {"a": 6.584, "b": 7.651, "c": 6.283}, "sites": [["Zn", "4a", 0.0872, 0.1239, 0], ["Be", "4a", 0.0776, 0.6255, 0.0015], ["Se", "4a", 0.0683, 0.6108, 0.6435], ["Se", "4a", 0.0976, 0.1392, 0.6108]], "relaxed_in": "r²SCAN", "starting_structure": "a calculated one from the Alexandria database"}, "values": {"largest_longitudinal_e_C_per_m2": 0.13, "largest_longitudinal_d_pC_per_N": 0.9, "largest_shear_d_pC_per_N": 0.9, "size_of_hydrostatic_d_pC_per_N": 0.6, "largest_longitudinal_g_mV_m_per_N": 11.4, "largest_thickness_coupling_k2_percent": 0.1, "largest_shear_thickness_coupling_k2_percent": 0.0, "largest_clamped_film_e31f_C_per_m2": 0.05, "largest_harvesting_figure_GPa": 0.0, "e_C_per_m2": {"e15": 0.0, "e24": -0.01, "e31": 0.0, "e32": 0.0, "e33": 0.13}, "d_pC_per_N": {"d15": 0.0, "d24": -0.4, "d31": -0.1, "d32": -0.2, "d33": 0.9}, "elastic_constants_GPa": {"C11": 128, "C12": 49.1, "C13": 33.7, "C22": 131, "C23": 35.2, "C33": 153, "C44": 34.7, "C55": 33.8, "C66": 40.9}}, "ground_state": {"method": "r²SCAN", "program": "dft", "energy_above_hull_meV_per_atom": 13, "magnetic_order": "none"}, "notes_on_the_results": {"notes": ["The longitudinal e is largest in size along c, at +0.13 C/m². Of that, +0.76 comes from the electrons with the atoms held, and −0.63 from the atoms' shifts.", "A plate's most nearly longitudinal thickness vibration has a coupling k² of up to 0.1%, with the plate's normal along c. Along it, the static permittivity with the cell held is 8.9, and the stiffness against stretching is 153 GPa. A shear thickness vibration's k² is under 0.1% in any cut.", "In a film that its substrate holds in the plane, the transverse coefficient e₃₁,f, which is the charge on its faces for a stretch in the plane, is up to 0.05 C/m² in size, with the film's normal along (x, y, z) = (0.00, 0.89, 0.46). The harvesting figure e₃₁,f²/ε is under 0.1 GPa.", "In size, the largest longitudinal d is 0.9 pC/N, along c. The largest voltage coefficient g of a plate with electrodes on its faces, which is d over the free crystal's permittivity, both along its normal, is 11.4 mV m/N, along c. The largest shear coefficient of any cut is 0.9 pC/N in size, with the field along (x, y, z) = (0.00, 0.54, 0.84), and the shear in a plane that contains the field. The hydrostatic coefficient, which is the polarisation that an equal pressure on all sides gives, is 0.6 pC/N in size. For a field along the polar axis, in whichever sense gives the larger result, the least of the three principal strain coefficients is −0.2 pC/N. That is no further from zero than its error of 0.8 pC/N, so its sign isn't settled.", "The electrons' and the atoms' parts largely cancel, so e and the figures that follow from it are rough."]}, "run_times": {"this_property": ["r²SCAN DFPT Γ-point phonons, permittivity and Born charges with their ground state (16 atoms, 36 k-points, further k-points of its own for the field's response): 71 s on 16 vCPUs (AMD EPYC).", "r²SCAN single point with Berry-phase polarisation, 7 runs (16 atoms, 4×4×4 k-mesh): 81 to 97 s each on 4 vCPUs (AMD EPYC), summing to 11 min.", "Together these used 62 vCPU-minutes."]}}